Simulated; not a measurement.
{"formula": "Cu3Au", "space_group": "Pm-3m", "property": "sound speeds, the Debye temperature, and rough estimates of the thermal conductivity", "method": {"name": "Christoffel's equation for sound, starting from the crystal as relaxed in SCAN", "program": "VASP 6.6.1", "run_in": "SCAN", "by_quantity": ["Debye temperature, longitudinal speed of sound, transverse speed of sound: SCAN, from the elastic constants"], "in_general": "The elastic constants, from strained cells in the ground state's own method, give the speeds and the Debye temperature. Cahill's model gives the conductivity of a glass, and Slack's formula a rough one for the crystal, with no scattering calculated and the anharmonicity guessed from Poisson's ratio. In our test on 51 measured crystals, with r²SCAN's elastic constants, Slack's was typically off by a factor of 2.6, either way. The ground state's own program gives the stresses. Our own scripts fit the elastic constants to them, and apply the published formulas."}, "values": {"longitudinal_sound_speed_of_a_polycrystal_in_km/s": 4.35, "shear_sound_speed_of_a_polycrystal_in_km/s": 2.09, "Debye_mean_of_the_sound_speeds_in_km/s": 2.33, "highest_sound_speed_in_any_direction_in_km/s": 4.61, "lowest_sound_speed_in_any_direction_in_km/s": 1.63, "acoustic_impedance_of_a_polycrystal_in_MRayl": 54.8, "Debye_temperature_from_the_elastic_constants_in_K": 296, "least_lattice_thermal_conductivity_at_300_K_by_Cahill's_model_in_W/(m_K)": 0.8, "lattice_thermal_conductivity_at_300_K_by_Slack's_formula_in_W/(m_K)": null}, "structure": {"cell": {"a": 3.713}, "sites": [["Cu", "3c", 0, 0.5, 0.5], ["Au", "1a", 0, 0, 0]], "relaxed_in": "SCAN", "starting_structure": "a measured one from the Crystallography Open Database"}, "notes_on_the_results": {"notes": ["Sound, from the elastic constants by VASP's SCAN: in a polycrystal 4.35 km/s lengthwise and 2.09 in shear, from a bulk modulus of 165 GPa, a shear modulus of 55.0 GPa and a density of 12.57 g/cm³. Its acoustic impedance is 54.8 MRayl.", "The three waves' speeds in km/s are 4.08, 2.47 and 2.47 along a. Over all directions they range from 1.63 to 4.61.", "Debye temperature: 296 K, from a mean speed of 2.33 km/s, which is over the single crystal's directions and weights the slowest waves most.", "Cahill's model gives 0.80 W/(m K) at 300 K for the conductivity that its lattice would have as a glass, which is roughly the least that it could have.", "In SCAN it is a metal, whose electrons carry and scatter heat, so Slack's estimate is left out."]}, "run_times": {"this_calculation": ["The learned potential PET-OMat, finite-difference Hessian to precondition DFT's relaxation, 2 runs (4 atoms): 1 s each on 4 vCPUs (Intel Xeon).", "VASP, SCAN relaxation in a fixed cell for the elastic constants, 2 runs (4 atoms, 20×20×20 k-mesh, 1 step): 5.3 to 6.9 min each on 32 vCPUs.", "Together these used 6.5 vCPU-hours."]}}